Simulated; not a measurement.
{"formula": "EuSn3I8", "space_group": "R-3m", "property": "relaxed structure and formation energy", "method": {"name": "r²SCAN+rVV10", "program": "our DFT code", "known_error": "On layered crystals in our tests, it missed measured formation enthalpies by 0.08 eV per atom and volumes by 1.9% on average. Its competing phases and elements may have used any of our builds. Put on one zero, their energies agreed within 0.13 meV per atom in nine of ten, but about one magnetic run in fifty ended in another state."}, "notes": ["A learned potential took the relaxation's first steps, and DFT finished it. No distortion of lower symmetry was looked for, except any that an order of spins or orbitals brings, so the crystal may be unstable against one.", "The values with spin–orbit coupling rest on a further run, with no atom moved and the spins started along c. All the others leave it out. In our tests on six compounds, our DFT code and VASP differed by 0.01 eV per atom on average in the coupling's effect on the formation energy.", "The hull is built from a list of measured and predicted phases of these elements, in the same method. Most of those were relaxed by a learned potential and then loosely by DFT, which in a few left the potential's cell as it was.", "A label such as Sn1 counts that element's sites, in the structure's order.", "r²SCAN can make the volume of a compound of divalent Eu 5% too small.", "Its two gaps alone don't show whether spin–orbit coupling has inverted the bands.", "With spin–orbit coupling a gap in r²SCAN+rVV10 is usually too narrow, unless the bands are inverted, so it needn't be nearer the real one than the gap without.", "r²SCAN+rVV10 can choose the wrong magnetic order, or give one to a crystal that really has none."], "caution": "Some of these results are doubtful; see the notes after them.", "values": {"formation_energy_eV_per_atom": -0.851, "energy_above_hull_meV_per_atom": 5, "cohesive_energy_eV_per_atom": 2.89, "band_gap_eV": 0.41, "gap_is_direct": true, "least_direct_gap_eV": 0.41, "density_g_per_cm3": 5.1, "volume_Å3_per_atom": 41.34, "magnetic_order": "ferromagnetic", "kind_of_order_is_decided_in_this_method": false, "net_moment_μB_per_formula_unit": 7.0, "formation_energy_with_spin_orbit_eV_per_atom": -0.831, "band_gap_with_spin_orbit_eV": 0.15, "dimensions_of_bonding": 2, "is_polar": false, "nearest_neighbours_Å": {"Sn–I": 3.19, "Eu–I": 3.22}, "neighbours": {"Eu": "6 I at 3.22 Å [EuI₆ octahedron]", "Sn1 and Sn2": "6 I at 3.19 Å [SnI₆ octahedron]", "I1, I2 and I4": "3 Sn at 3.19 Å", "I3": "3 Eu at 3.22 Å"}, "lowest_mixture_of_other_formulas": [{"formula": "SnI2", "space_group": "P3m1", "share_of_atoms": 0.75, "formation_energy_eV_per_atom": -0.523, "structure_is_by_analogy": true}, {"formula": "EuI2", "space_group": "Pnma", "share_of_atoms": 0.25, "formation_energy_eV_per_atom": -1.856, "structure_is_from": "the Materials Project"}], "energy_above_that_mixture_meV_per_atom": 5}, "structure": {"cell": {"a": 4.514, "c": 84.351}, "sites": [["Eu", "3a", 0, 0, 0], ["Sn", "3b", 0, 0, 0.5], ["Sn", "6c", 0, 0, 0.0838], ["I", "6c", 0, 0, 0.1885], ["I", "6c", 0, 0, 0.2713], ["I", "6c", 0, 0, 0.3557], ["I", "6c", 0, 0, 0.4389]], "relaxed_in": "r²SCAN+rVV10", "before_relaxation": {"source": "a calculated one, made by putting other elements into a structure from the Materials Project or the Crystallography Open Database and relaxing it with the learned potential PET-OMat", "space_group": "R-3m", "cell": {"a": 4.624, "c": 90.32}, "sites": [["Eu", "3a", 0, 0, 0], ["Sn", "3b", 0, 0, 0.5], ["Sn", "6c", 0, 0, 0.0834], ["I", "6c", 0, 0, 0.1868], ["I", "6c", 0, 0, 0.2702], ["I", "6c", 0, 0, 0.3537], ["I", "6c", 0, 0, 0.4367]]}}, "notes_on_the_results": {"notes": ["Through its 6 I, Eu shares edges with 6 Eu. Through its 6 I, each Sn shares edges with 6 Sn.", "The strongest bonds, judged by their lengths, form layers, and the shortest contact between those is I–I at 4.21 Å.", "The formation energy is relative to distorted bcc Eu (antiferromagnetic in r²SCAN+rVV10), grey Sn and solid I₂.", "Another structure of this formula, one from OQMD in space group P3m1, is level with the crystal, and has nearly the same volume.", "The magnetic order is undecided, since the lowest states are too close to rank with confidence.", "The band gap is direct, at the zone-boundary point k = (0, 0, 1.5). Both edges of the gap belong to the majority spin. r²SCAN puts europium's filled 4f states too high, so the real gap may be much wider than r²SCAN's. Here k is in the reciprocal axes of the conventional cell."]}, "run_times": {"relaxation_and_ground_state": ["Our DFT code, r²SCAN+rVV10 single point, 2 runs (12 atoms, spin-polarised): 18 s (49 k-points, light settings) and 25 s (25 k-points) on 4 vCPUs (Intel Xeon).", "Our DFT code, r²SCAN+rVV10 single point, 9 runs (spin-polarised): from 10 s (12 atoms, 64 k-points, light settings) to 2.5 min (48 atoms, 64 k-points, light settings) on 16 vCPUs, summing to 5.2 min.", "Our DFT code, r²SCAN+rVV10 relaxation, 5 runs (spin-polarised): from 11 s (12 atoms, 49 k-points, 2 steps) to 33 s (24 atoms, 64 k-points, 2 steps) on 16 vCPUs (Intel Xeon), summing to 2.2 min.", "Our DFT code, r²SCAN+rVV10 single point with band energies, 4 runs (12 atoms, spin-polarised): from 12 s (49 k-points, bands at 11 k-points) to 36 s (128 k-points, bands at 51 k-points) on 16 vCPUs, summing to 88 s.", "Our DFT code, r²SCAN+rVV10+SOC single point with band energies, 2 runs (12 atoms, 49 k-points): 45 s (with a search for the band edges over many further k-points) and 73 s (bands at 11 k-points) on 16 vCPUs (Intel Xeon).", "Together these used 2.9 vCPU-hours."]}}